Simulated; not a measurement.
{"formula": "CaCu2S2", "space_group": "P-3m1", "property": "lattice thermal conductivity", "of": {"temperature_K": 300}, "method": {"name": "the phonons' Boltzmann equation with three-phonon, four-phonon and isotope scattering, and wave-like tunnelling between branches, on forces from r²SCAN", "program": "The DFT code, phono3py 4.13 and FourPhonon 1.3, with our own scripts for the force constants", "known_error": "In our tests near 300 K, some in PBEsol, crystals that were too anharmonic for this method or had imaginary modes came out at 0.3 to 4 times the measured value."}, "notes": ["Wavevectors q are in the reciprocal axes of the conventional cell.", "The remaining notes are on the crystal's structure and ground state.", "r²SCAN puts Cu's and Ag's filled d levels too high, so such a compound's gap is typically 0.6 to 1.1 eV too narrow, and can close."], "caution": "Some of these results are doubtful; see the notes after them.", "values": {"conductivity_W_per_m_K": null}, "structure": {"cell": {"a": 3.894, "c": 6.506}, "sites": [["Ca", "1a", 0, 0, 0], ["Cu", "2d", "1/3", "2/3", 0.3744], ["S", "2d", "1/3", "2/3", 0.7412]], "relaxed_in": "r²SCAN", "starting_structure": "a measured one from the Crystallography Open Database"}, "ground_state": {"method": "r²SCAN", "program": "dft", "energy_above_hull_meV_per_atom": 17, "magnetic_order": "none"}, "notes_on_the_results": {"notes": ["The conductivity isn't settled, since at 300 K the calculated widths of its phonons are on average 9.2% of their frequencies, and we trust this perturbation theory only up to 8%. The fitted force constants give no imaginary phonon.", "The solution itself came to 1.52 W/(m K), as a mean over directions. That and the figures below may be far off, and count as no values. In our tests, crystals that were too anharmonic mostly came out at 0.4 to 0.9 times their measured conductivities, but CuI at 4 times. The force constants were fitted to the forces in 114 randomly displaced supercells, with Born charges found by perturbation theory with r²SCAN.", "By direction, the solution came to 1.64 W/(m K) in the plane of a and b, and 1.28 along c.", "The heat capacity is 2.26 MJ/(m³ K). In displacements as large as classical thermal motion's, the cubic forces are 26% of the harmonic ones. The strongest bonds set that figure, which says little of a loosely held atom. Over all the modes, most of which carry little heat, the phonons' widths are on average 9.2% of their frequencies. Four-phonon collisions make 30% of the scattering of those that carry the heat.", "Half of the heat is carried by phonons below 40 cm⁻¹, and nine tenths below 203, in a spectrum that reaches 350. Half is carried by free paths of over 24 nm, in modes that hold 0.37% of the heat capacity. Half is carried by phonons that are faster than 2.7 km/s, and half by those that live longer than 8.5 ps. These medians follow whichever modes still carry the heat, so more scattering can raise them.", "By frequency, in steps of 50 cm⁻¹ from zero, the shares of the heat are 63, 22, 2, 4, 4 and 6%, with 1% above 300. By branch, counted from the lowest at each wavevector, the first 6 carry 23, 32, 27, 1, 1 and 0%, and the other 9 together 15%.", "These are the 8 modes with the largest shares of the heat on this mesh of 2,601 wavevectors, each with its number of equivalent wavevectors, its frequency, speed and lifetime, and their joint share: branch 3 at q = (1/17, 0, 0), ×6, 33 cm⁻¹, 5.3 km/s, 22 ps, 9.7%; branch 3 at q = (0, 0, 1/9), ×2, 33 cm⁻¹, 5.5 km/s, 32 ps, 5.3%; branch 2 at q = (1/17, 0, 0), ×6, 19 cm⁻¹, 3.1 km/s, 34 ps, 5.2%; branch 2 at q = (1/17, 0, 1/9), ×6, 26 cm⁻¹, 3.1 km/s, 25 ps, 3.3%; branch 2 at q = (0, 1/17, 1/9), ×6, 26 cm⁻¹, 3.1 km/s, 25 ps, 3.2%; branch 3 at q = (0, 1/17, 1/9), ×6, 40 cm⁻¹, 4.6 km/s, 11 ps, 3.2%; branch 3 at q = (1/17, 0, 1/9), ×6, 42 cm⁻¹, 4.7 km/s, 8.8 ps, 2.6%; branch 1 at q = (1/17, 1/17, 1/9), ×12, 33 cm⁻¹, 2.8 km/s, 13 ps, 2.4%. The modes nearest Γ also stand for the longer waves that the mesh misses, so their shares, and those of the lowest frequencies, depend on the mesh. The four-phonon rates are sampled at random, so the lifetime and share of a mode that is scattered mostly that way can be far off.", "It would be 51% higher without four-phonon scattering, the same with one isotope of each element, and 1% lower by relaxation times, which treat every collision as resisting the flow. Tunnelling between modes gives 14% of it, or 0.21 W/(m K), which is left out of the shares of the heat above. Our own correction for the longest sound waves, which phono3py's mesh samples poorly, gives 13% of the conductivity. In grains of 100 nm, whose walls scatter every phonon, it is 1.17 W/(m K), or 77% as much. Of the heat in those grains, tunnelling aside, half is carried below 49 cm⁻¹ and nine tenths below 244, and the lowest three branches carry 75%. With the bulk crystal's tunnelling, the conductivity within such a grain is 1.30 W/(m K) along a, 1.30 along b and 0.93 along c. Tunnelling isn't calculated again for the mean values without four-phonon scattering, with one isotope of each element and in grains, but is held at 0.21 W/(m K).", "By the fitted force constants, the lowest optical mode at Γ is 74 cm⁻¹, moving the atoms mostly perpendicular to c, with 88% of its kinetic energy on Cu and 12% on S; and the lowest mode of the waves that double the cell, at A, is 41 cm⁻¹, moving the atoms mostly perpendicular to c, with 61% of its kinetic energy on Cu, 24% on S and 15% on Ca.", "At 300 K its phonons are strongly damped. Heat then also shifts their frequencies, which is left out, and can change the value by a third or more.", "A separate calculation of its harmonic spectrum, by frozen waves, found no imaginary mode at its own wavevectors.", "The remaining notes are on the crystal's structure and ground state.", "Only estimates put some other structures of this formula higher, so one may still be lower. They rest partly on a stored DFT result in the DFT code's r²SCAN+rVV10, shifted by a fit to the scale of the DFT code's r²SCAN, and partly on a structure that a learned potential relaxed, and DFT didn't."]}, "run_times": {"this_property": ["Drawing of randomly displaced supercells: 1 s on 4 vCPUs (Intel Xeon).", "r²SCAN single point, 114 runs: from 10 s (20 atoms, 20 k-points) to 40 s (30 atoms, 18 k-points) on 4 vCPUs (AMD EPYC), summing to 45 min.", "r²SCAN single point, 4 runs (30 atoms): from 14 s (3×3×3 k-mesh) to 20 s (36 k-points) on 16 vCPUs (AMD EPYC), summing to 64 s.", "r²SCAN DFPT permittivity and Born charges with their ground state (5 atoms, 196 k-points, further k-points of its own for the field's response): 44 s on 4 vCPUs (AMD EPYC).", "phono3py and FourPhonon, phonon Boltzmann transport with three-phonon scattering and randomly sampled four-phonon processes, after a fit of force constants to given forces (5 atoms, 2,601 three-phonon q-points): 2.6 min on 16 vCPUs (AMD EPYC).", "Together these used 4.0 vCPU-hours."]}}